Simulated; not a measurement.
{"formula": "Tl4NpO5", "space_group": "I4/m", "property": "magnetic ordering temperature, exchange couplings and magnons", "method": {"name": "r²SCAN+U (U = 1 eV on Np) fit to collinear orders' energies, with a classical Monte Carlo", "program": "The DFT code and UppASD 6.0.2", "known_error": "Our tests had too few crystals with such spins to give its error."}, "notes": ["The couplings are from the energies of collinear orders, with the relaxed crystal held. 12 runs were made, in cells of up to 40 atoms. The k-meshes have 16 to 36 points.", "The Curie–Weiss temperature is much rougher than an ordering temperature, and can have the wrong sign where couplings compete.", "With the same couplings, quantum spins S would have mean-field and Curie–Weiss temperatures (S + 1)/S times as large as these classical ones.", "With a U the couplings and magnons may still be too strong. Classical spins order too low, which can hide that in the temperature.", "The remaining notes are on the crystal's structure and ground state.", "The ground state's moments on neptunium are the spins alone, without the orbital moments that spin–orbit coupling brings. The real moments on neptunium, and their order, may be quite different, or they may vanish.", "With spin–orbit coupling a gap in r²SCAN+U is usually too narrow, so it needn't be nearer the real one than the gap without.", "r²SCAN+U can choose the wrong magnetic order, or give one to a crystal that really has none."], "caution": "Some of these results are doubtful; see the notes after them.", "structure": {"cell": {"a": 9.418, "c": 4.381}, "sites": [["Tl", "8h", 0.1977, 0.4102, 0], ["Np", "2a", 0, 0, 0], ["O", "2b", 0, 0, 0.5], ["O", "8h", 0.1446, 0.8405, 0]], "relaxed_in": "r²SCAN+U (U = 1 eV on Np)", "starting_structure": "a calculated one, made by putting other elements into a structure from the Materials Project or the Crystallography Open Database and relaxing it with the learned potential PET-OMat"}, "values": {"neel_temperature_K": null}, "ground_state": {"method": "r²SCAN+U", "program": "dft", "energy_above_hull_meV_per_atom": 0, "magnetic_order": "antiferromagnetic"}, "notes_on_the_results": {"notes": ["Because of the f moments of Np, none of the figures below is given as a value.", "They are fitted to E = −Σ J e·e over pairs of unit vectors, so a positive J favours parallel spins. There are 3 couplings, out to 8.8 Å, which take in those of longer bonds. The fit misses the energies by 0.01 meV per spin, where those energies span 5.0 meV per spin. The spins are Np 1.0 μB, by the orders' net moments. Spin–orbit coupling is left out, and the functional describes the f moments of Np badly, so what follows may be far from the truth.", "The chief couplings in meV, each with the first atom's number of such neighbours and how their spins lie: Np–Np −2.37 (2 at 4.38 Å, opposed), +0.06 (8 at 7.01 Å, half opposed), −0.06 (2 at 8.76 Å, parallel).", "All of one atom's couplings add up to: Np +4.61 meV. In such a sum each counts as positive where it favours this order. In the model, parallel spins lie 4.5 meV per spin above this order, with the structure held.", "This order isn't quite stable in the model, but cooling it in UppASD finds nothing that is lower by a thousandth of its energy.", "In a classical Monte Carlo (UppASD) it orders at 0.42 K, against 18 K in mean field. Its couplings of over a twentieth of the strongest join the spins only into chains. The Monte Carlo's figure then rests on what little holds the order together, and on the shape of the sample that was simulated, so it isn't given as a value. Whether and where the real crystal orders would also depend on quantum fluctuations and on the anisotropy, which is left out. The Curie–Weiss temperature is −17 K for these classical spins.", "Magnons, by UppASD's linear spin-wave theory without anisotropy: their band is 9.4 meV wide, and long waves travel at 5.8 km/s in the fastest direction. The long waves' speed in the slowest direction couldn't be settled."]}, "run_times": {"this_property": ["r²SCAN+U single point, 10 runs (spin-polarised): from 11 s (20 atoms, 36 k-points) to 78 s (40 atoms, 20 k-points) on 16 vCPUs, summing to 7.8 min.", "r²SCAN+U single point, 2 runs (20 atoms, 24 k-points, spin-polarised): 23 to 29 s each on 4 vCPUs (AMD EPYC).", "UppASD, classical Heisenberg Monte Carlo temperature scan with the model's ground state and spin waves (2 spins and 12 couplings per cell, supercells of some thousands of spins): 20 s on 16 vCPUs (Intel Xeon).", "Together these used 2.2 vCPU-hours."]}}